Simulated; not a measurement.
{"formula": "Cs4Mn2PdF12", "space_group": "I4_1/amd", "property": "lattice thermal conductivity", "of": {"temperature_K": 300}, "method": {"name": "the phonons' Boltzmann equation with three-phonon, four-phonon and isotope scattering but none by spins, and wave-like tunnelling between branches, on forces from r²SCAN+U", "program": "The DFT code, phono3py 4.13 and FourPhonon 1.3, with our own scripts for the force constants", "known_error": "In our test of r²SCAN near 300 K on 7 crystals with such strongly damped phonons, it was typically a factor of 1.4 from the measured value, and mostly too low. None of those was a metal or a magnet, or held hydrogen."}, "notes": ["The conductivity is a mean over directions, for the perfect lattice as it is at 0 K, whether or not that survives to this temperature.", "The force constants were fitted to the forces in 38 randomly displaced supercells, with Born charges found by perturbation theory with PBEsol+U, on the crystal as relaxed in that, with a U of 3.9 eV on Mn.", "The forces are those of the antiferromagnetic state that was calculated, at 0 K. Heat that the spins carry is left out, and so is their scattering of phonons. That scattering would lower the lattice's part, above all where the spins are disordered. In our test at 300 K, MnF₂, MnO and MnTe, and NiO and Fe₂O₃ with a U, came out at 0.7 to 1.4 times their measured conductivities, but Cr₂O₃ at 3.4 times.", "The strongest bonds set the cubic forces' share, which says little of a loosely held atom.", "The carriers' medians are weighted by the heat that each mode carries, and that of the free path needn't be the product of the other two. These medians follow whichever modes still carry the heat, so more scattering can raise them.", "Branches are counted from the lowest at each wavevector.", "The phonons' mesh has 150 wavevectors, and a listed mode's share of the heat is that of all its equivalent wavevectors together. The modes nearest Γ also stand for the longer waves that the mesh misses, so their shares, and those of the lowest frequencies, depend on the mesh. The four-phonon rates are sampled at random, so the lifetime and share of a mode that is scattered mostly that way can be far off.", "Tunnelling between branches is in the conductivity, and is left out of the shares of the heat and of the medians.", "The heat capacity and the diffusivity too are the vibrations' alone.", "Wavevectors q are in the reciprocal axes of the conventional cell.", "The remaining notes are on the crystal's structure and ground state.", "In our tests on five chlorides and bromides, the gap in r²SCAN with a U was up to 1.5 eV too narrow. We have tested no fluoride, whose gap may be several eV too narrow.", "r²SCAN+U can choose the wrong magnetic order, or give one to a crystal that really has none."], "caution": "Some of these results are doubtful; see the notes after them.", "structure": {"origin_choice": 2, "cell": {"a": 8.566, "c": 19.198}, "sites": [["Cs", "16f", 0.2581, 0, 0], ["Mn", "8e", 0, 0.25, 0.1231], ["Pd", "4a", 0, 0.75, 0.125], ["F", "8e", 0, 0.25, 0.0269], ["F", "8e", 0, 0.25, 0.2193], ["F", "16h", 0, 0.016, 0.8756], ["F", "16h", 0, 0.0368, 0.6269]], "relaxed_in": "r²SCAN+U (U = 1.7 eV on Mn)", "starting_structure": "a measured one from the Crystallography Open Database"}, "values": {"conductivity_W_per_m_K": 0.72, "conductivity_by_axis_W_per_m_K": {"a": 0.79, "b": 0.79, "c": 0.57}, "isotopically_pure_conductivity_W_per_m_K": 0.72, "conductivity_in_100_nm_grains_W_per_m_K": 0.65, "conductivity_by_axis_within_one_100_nm_grain_W_per_m_K": {"a": 0.73, "b": 0.73, "c": 0.49}, "frequency_below_which_heat_is_carried_in_100_nm_grains_cm-1": {"50%": 33, "90%": 214}, "percent_of_heat_by_the_lowest_three_branches_in_100_nm_grains": 61, "lattice_thermal_diffusivity_mm2_per_s": 0.36, "isochoric_heat_capacity_MJ_per_m3_K": 1.97, "heat_carriers": {"median_free_path_nm": 9.8, "median_speed_km_per_s": 1.6, "median_lifetime_ps": 5.1, "percent_of_heat_capacity_that_carries_half_the_heat": 0.66}, "frequency_below_which_heat_is_carried_cm-1": {"50%": 30, "90%": 153}, "percent_of_heat_by_frequency_cm-1": {"0 to 50": 73, "50 to 100": 12, "100 to 150": 5, "150 to 200": 2, "200 to 250": 2, "250 to 300": 3, "over 300": 4}, "percent_of_heat_by_branch": {"1": 18, "2": 20, "3": 27, "4": 2, "5": 3, "6": 1, "7 to 114": 29}, "modes_that_carry_the_most_heat": [{"branch": 3, "at": "q = (1/5, 0, 1/3)", "equivalent_wavevectors": 8, "frequency_cm-1": 30, "speed_km_per_s": 3.0, "lifetime_ps": 6.9, "percent_of_heat": 6.5}, {"branch": 3, "at": "q = (1/5, 0, 0)", "equivalent_wavevectors": 4, "frequency_cm-1": 27, "speed_km_per_s": 3.2, "lifetime_ps": 8.4, "percent_of_heat": 6.0}, {"branch": 3, "at": "q = (0, 0, 1/3)", "equivalent_wavevectors": 2, "frequency_cm-1": 17, "speed_km_per_s": 2.9, "lifetime_ps": 31, "percent_of_heat": 5.7}, {"branch": 2, "at": "q = (1/5, 0, 0)", "equivalent_wavevectors": 4, "frequency_cm-1": 15, "speed_km_per_s": 1.9, "lifetime_ps": 18, "percent_of_heat": 4.1}, {"branch": 2, "at": "q = (1/5, 0, 1/3)", "equivalent_wavevectors": 8, "frequency_cm-1": 17, "speed_km_per_s": 1.8, "lifetime_ps": 12, "percent_of_heat": 4.0}, {"branch": 1, "at": "q = (1/5, 0, 1/3)", "equivalent_wavevectors": 8, "frequency_cm-1": 16, "speed_km_per_s": 1.6, "lifetime_ps": 14, "percent_of_heat": 3.9}, {"branch": 3, "at": "q = (1/5, 1/5, 0)", "equivalent_wavevectors": 4, "frequency_cm-1": 36, "speed_km_per_s": 2.9, "lifetime_ps": 5.9, "percent_of_heat": 2.8}, {"branch": 3, "at": "q = (1/5, 1/5, 1/3)", "equivalent_wavevectors": 8, "frequency_cm-1": 39, "speed_km_per_s": 2.6, "lifetime_ps": 4.1, "percent_of_heat": 2.7}], "heat_capacity_weighted_anharmonic_linewidth_percent_of_frequency": 7.1, "cubic_forces_at_classical_thermal_displacements_percent_of_harmonic": 23, "four_phonon_percent_of_heat_carrying_phonons_scattering": 15, "tunnelling_percent_of_conductivity": 34}, "ground_state": {"method": "r²SCAN+U", "program": "dft", "energy_above_hull_meV_per_atom": 25, "magnetic_order": "antiferromagnetic"}, "notes_on_the_results": {"notes": ["The conductivity would be 19% higher without four-phonon scattering, and 1% higher in the relaxation-time approximation.", "Our own correction for the longest sound waves, which phono3py's mesh samples poorly, gives 11% of the conductivity.", "The grains' walls are taken to scatter every phonon. The conductivity in grains includes 0.24 W/(m K) of tunnelling, which was calculated again with the walls' scattering added to the modes' widths. The values by axis within one grain include tunnelling.", "Tunnelling isn't calculated again for the mean values without four-phonon scattering and with one isotope of each element, but is held at 0.24 W/(m K).", "By the fitted force constants, the lowest optical mode at Γ is 45 cm⁻¹, with 89% of its kinetic energy on Cs; and the lowest mode of the waves that double the cell, at the zone-boundary point q = (0, 0, 1), is 24 cm⁻¹, moving the atoms mostly perpendicular to c, with 58% of its kinetic energy on Cs, 22% on F and 11% on Mn. Under 40 cm⁻¹ the fit can be off by tens of cm⁻¹, and can hide a weak instability. A mode can be low because its atoms are heavy, so these shares needn't show which atom is held most loosely.", "At 300 K its phonons are strongly damped. Heat then also shifts their frequencies, which is left out, and can change the value by a third or more.", "A separate calculation of its harmonic spectrum, by frozen waves, found no imaginary mode at its own wavevectors."]}, "run_times": {"this_property": ["Drawing of randomly displaced supercells: 3 s on 4 vCPUs (AMD EPYC).", "r²SCAN+U single point, 42 runs (spin-polarised): from 48 s (190 atoms, 1 k-point) to 6.0 min (190 atoms, 2×2×2 k-mesh) on 16 vCPUs (AMD EPYC), summing to 67 min.", "PBEsol+U single point, 2 runs (38 atoms, 16 k-points, spin-polarised): 32 to 35 s each on 4 vCPUs (AMD EPYC).", "PBEsol+U single point (38 atoms, 75 k-points, spin-polarised): 34 s on 16 vCPUs (AMD EPYC).", "PBEsol+U search for the lowest filling of the orbitals (38 atoms, 9 k-points, spin-polarised, light settings): 49 s on 4 vCPUs (AMD EPYC).", "PBEsol+U relaxation (38 atoms, 16 k-points, spin-polarised, 5 steps): 26 s on 16 vCPUs (AMD EPYC).", "PBEsol+U single point with band energies, 3 runs (38 atoms, 75 k-points, spin-polarised): from 43 s (bands at 14 k-points) to 62 s (bands at 31 k-points) on 16 vCPUs (AMD EPYC), summing to 2.7 min.", "PBEsol+U DFPT permittivity and Born charges with their ground state (38 atoms, 32 k-points, further k-points of its own for the field's response, spin-polarised): 2.5 min on 16 vCPUs (AMD EPYC).", "phono3py and FourPhonon, phonon Boltzmann transport with three-phonon scattering and randomly sampled four-phonon processes, after a fit of force constants to given forces (38 atoms, 150 three-phonon q-points): 5.6 min on 16 vCPUs (AMD EPYC).", "Together these used 21 vCPU-hours."]}}